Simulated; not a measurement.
{"formula": "TaNiGa", "space_group": "F-43m", "property": "surface energy and band edges", "of": {"face": "(3 1 1)", "terminations": ["half a plane of Ni, with Ga at 0.43 Å beneath it as cut", "half a plane of Ni, with Ta at 0.43 Å beneath it as cut"]}, "method": {"name": "r²SCAN on a slab", "program": "dft"}, "notes": ["The cut leaves half of one plane on each side, and a face that ends in a whole plane can have very different values.", "The cut breaks 18.6 Ta–Ga (2.85 Å), 11.1 Ni–Ga (2.47 Å) and 11.1 Ta–Ni (2.47 Å) bonds per nm², for the two new faces together.", "The slab's two sides differ, so its energy and stress are their means, and any pair of numbers is in the order of the terminations.", "The slab is bare and stoichiometric. A learned potential (PET-OMat) chose its cut.", "The values leave out spin–orbit coupling.", "The remaining notes are on the crystal's structure and ground state.", "In an intermetallic compound, boride, carbide or silicide of a transition metal, the gap in r²SCAN can be too wide as well as too narrow.", "With spin–orbit coupling a gap in r²SCAN is usually too narrow, so it needn't be nearer the real one than the gap without."], "caution": "Some of these results are doubtful; see the notes after them.", "values": {"mean_surface_energy_J_per_m2": null, "ionisation_energy_eV": null, "electron_affinity_eV": null}, "structure": {"cell": {"a": 5.699}, "sites": [["Ta", "4a", 0, 0, 0], ["Ni", "4c", 0.25, 0.25, 0.25], ["Ga", "4b", 0.5, 0.5, 0.5]], "relaxed_in": "r²SCAN", "starting_structure": "a calculated one from the Alexandria database", "slab": {"atoms": 72, "thickness_A": 20.6, "surface_cell": {"a": 4.03, "b": 13.37, "gamma": 90.0}}}, "ground_state": {"method": "r²SCAN", "program": "dft", "energy_above_hull_meV_per_atom": 0, "magnetic_order": "none"}, "notes_on_the_results": {"notes": ["As cut, the slab has an electric field inside, from a polar cut or from charge that passes between its sides, and it wasn't relaxed. Another termination of this face needn't have one. Such a field tilts a slab's levels, and makes its energy depend on its thickness. So its figures are unreliable, and none is given as a value."], "on_the_method": {"known_error": "None applies, since it gives no value."}}, "run_times": {"this_property": ["The learned potential PET-OMat, first guess at the structure, which DFT may not use (3 atoms): 7 s on 4 vCPUs (AMD EPYC).", "The learned potential PET-OMat, screening and relaxations of candidate slabs, 4 runs (at most 128 atoms): from 25 s (1 face) to 95 s (7 faces) on 16 vCPUs (AMD EPYC), summing to 3.1 min.", "r²SCAN single point, 12 runs: from 19 s (3 atoms, 539 k-points) to 2.3 min (3 atoms, 4,256 k-points) on 4 vCPUs (Intel Xeon), summing to 12 min.", "r²SCAN single point, 15 runs: from 17 s (21 atoms, 196 k-points, cell with vacuum) to 4.5 min (72 atoms, 70 k-points, cell with vacuum) on 16 vCPUs, summing to 23 min.", "r²SCAN relaxation in a fixed cell, 8 runs (cell with vacuum): from 18 s (30 atoms, 16 k-points, 5 steps) to 5.8 min (66 atoms, 36 k-points, 4 steps) on 16 vCPUs (Intel Xeon), summing to 11 min.", "r²SCAN single point with band energies (42 atoms, 25 k-points, bands at 24 k-points, cell with vacuum): 59 s on 16 vCPUs (Intel Xeon).", "r²SCAN single point with band energies (3 atoms, 7×7×7 k-mesh, bands at 1 k-point): 8 s on 4 vCPUs (Intel Xeon).", "HSE06 single point with band energies (3 atoms, 7×7×7 k-mesh, bands at 2 k-points): 16 s on 16 vCPUs (Intel Xeon).", "HSE06 single point, 3 runs (cell with vacuum): from 68 s (24 atoms, 20 k-points) to 3.3 min (48 atoms, 10 k-points) on 16 vCPUs, summing to 6.2 min.", "Together these used 13 vCPU-hours.", "These runs were for 6 cuts of its faces together."]}}